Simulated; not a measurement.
{"material": "amorphous Hf₈₈Ti₁₂ oxide", "nominal_atomic_percent": {"Hf": 29.33, "O": 66.67, "Ti": 4.0}, "how_its_cells_were_made": "The learned potential PET-MAD-S 1.6 cooled 6 melts of about 99 atoms (starting temperature 4100 to 4400 K) at 90 to 97 K/ps, with its pressure corrected to DFT's, to 45% of their starting temperature, and then to 300 K in a few ps. VASP, in r²SCAN+rVV10 without spin, then relaxed each glass's atoms and volume at 0 K. Springs kept the hot anions from pairing. So fast a quench leaves more disorder than a real glass has, and the composition may really crystallise or unmix.", "cells": 6, "density": {"method": "The volume that VASP's r²SCAN+rVV10 gave after the learned potential's quench.", "known_error": "It was 4% from the measured density (root mean square) in 45 oxide glasses and dense films.", "g_per_cm3": 8.94}, "thermal_conductivity": {"method": "Calculated by the harmonic theory of Allen and Feldman, in r²SCAN+rVV10 without spin, by our plane-wave PAW DFT code. That relaxed each cell's atoms again at its volume, to 0.003 eV/Å, and found its force constants by perturbation theory, at 500 eV and Γ. They were interpolated to 4×4×4 wavevectors, with the long-ranged forces of the Born charges. A mode's diffusivity sums its couplings to the others by the heat flux, and we gave that sum's delta function a Gaussian's standard deviation of 1.1 to 1.2 meV, which is four spacings of the lower half of the modes. The modes have Bose–Einstein statistics, and the structure is frozen at every temperature. Anharmonicity, the long free paths of sound waves, any electrons' heat and a film's interfaces are left out.", "known_error": "It usually reads low, and it failed its check on films. For about 55 bulk oxide glasses at room temperature, it gave a median 0.8 of the measured value, and 0.65 to 1.1 for eight in ten. About a quarter of those were measured as diffusivities, which we multiplied by our own heat capacities. For 19 oxide and nitride films the median was 0.8 too, but that range was 0.5 to 1.6, and it predicted the changes between one laboratory's films no better than assuming none. In–Zn and In–Ga–Zn oxides read 0.45 to 0.75, and no oxide of Hf or Zr could be checked. Other temperatures are nearly unchecked, and the cold values can be much lower still, as Si₃N₄'s was at 100 K.", "numerical_tests": "In tests on three to fourteen oxide cells each, other k-points, a higher cutoff or HSE06 moved the value at 300 K by under 2%. Twice the atoms moved Al₂O₃'s by 2%, and SiO₂'s by −1 ± 8%. VASP's force constants, with our own sum, agreed within 3% in two cells.", "cautions": ["Some of these results are doubtful; see the notes after them."], "at_300_k_w_per_m_k": 0.867, "its_standard_error_over_the_cells": 0.02, "by_cell_at_300_k_w_per_m_k": {"1": 0.925, "2": 0.877, "3": 0.885, "4": 0.883, "5": 0.852, "6": 0.778}, "thermal_diffusivity_at_300_k_mm2_per_s": 0.335, "by_temperature_w_per_m_k": {"100 K": 0.413, "150 K": 0.576, "200 K": 0.704, "250 K": 0.798, "300 K": 0.867, "400 K": 0.952, "500 K": 1.0, "600 K": 1.03}, "notes_on_the_results": {"cautions": ["In cells 3 and 6, some interpolated modes away from Γ are imaginary, and are left out."]}}, "minimum_thermal_conductivity": {"method": "Cahill and Pohl's formula, for comparison, with the speeds of sound from Voigt's averages of VASP's r²SCAN+rVV10 elastic constants. For those a learned potential proposed how the ions follow a strain.", "known_error": "For about 75 oxides and nitrides, the value at 300 K was a median 1.0 times the measured one, and 0.7 to 1.6 for eight in ten. Such cells' Young's moduli average about a fifth under the measured ones, so the speeds are probably a tenth low.", "longitudinal_and_transverse_speeds_km_per_s": [4.91, 2.55], "at_300_k_w_per_m_k": 0.95, "at_high_temperature_w_per_m_k": 1.1}, "thermodynamics": {"method": "Our harmonic sums over the same r²SCAN+rVV10 modes of our DFT code, at constant volume.", "known_error": "They weren't checked against measurements. They leave out anharmonicity, expansion, the glass transition and the configurational entropy.", "heat_capacity_j_per_g_k": {"100 K": 0.12, "150 K": 0.18, "200 K": 0.227, "250 K": 0.263, "300 K": 0.289, "400 K": 0.323, "500 K": 0.342, "600 K": 0.354}, "vibrational_entropy_at_300_k_j_per_k_and_mole_of_atoms": 19.9, "zero_point_energy_mev_per_atom": 68.6}, "vibrations": {"method": "Our sums over the same harmonic r²SCAN+rVV10 modes and Allen–Feldman diffusivities of our DFT code, with the cells pooled. A participation ratio is 1 where all atoms share a mode's energy equally.", "known_error": "They weren't checked against measurements. In four cells of various glasses, VASP's wavenumbers agreed within about 5 cm⁻¹ (root mean square). So small a cell describes the lowest band poorly, and overstates a localised mode's participation ratio.", "columns": ["per cent of the modes", "their mean diffusivity in mm²/s", "per cent of the conductivity at 300 K", "their mean participation ratio at Γ", "per cent of the infrared intensity at Γ, by the Born charges of every cell"], "by_wavenumber_per_cm": {"0 to 50": [1.8, 0.812, 5.7, 0.18, 0.2], "50 to 100": [8.0, 0.46, 14.5, 0.23, 0.8], "100 to 150": [9.8, 0.386, 14.5, 0.25, 1.3], "150 to 200": [8.8, 0.324, 10.7, 0.32, 3.5], "200 to 250": [7.8, 0.256, 7.2, 0.36, 6.4], "250 to 300": [6.9, 0.265, 6.3, 0.34, 11.8], "300 to 350": [6.6, 0.3, 6.5, 0.35, 14.1], "350 to 400": [7.0, 0.317, 6.8, 0.36, 13.0], "400 to 450": [7.1, 0.324, 6.6, 0.35, 12.7], "450 to 500": [7.2, 0.318, 6.0, 0.34, 9.6], "500 to 550": [6.9, 0.292, 4.8, 0.32, 8.5], "550 to 600": [5.6, 0.29, 3.6, 0.29, 6.0], "600 to 650": [4.4, 0.288, 2.5, 0.28, 4.6], "650 to 700": [3.2, 0.304, 1.7, 0.29, 2.1], "700 to 750": [3.7, 0.271, 1.6, 0.26, 1.6], "750 to 800": [2.9, 0.193, 0.8, 0.17, 1.9], "800 to 850": [1.5, 0.119, 0.2, 0.1, 1.0], "850 to 900": [0.6, 0.064, 0.0, 0.05, 0.6], "900 to 950": [0.2, 0.088, 0.0, 0.03, 0.3]}}, "dielectric_response": {"method": "Perturbation theory in r²SCAN+rVV10 by our DFT code, on a shifted 2×2×2 mesh, with the ions' part from the harmonic modes at Γ. One soft mode can dominate that part in a cell, so these are medians over every cell.", "known_error": "These weren't themselves checked against measurements. In 356 oxide cells both constants were a median 2% above those of a method in VASP, whose static constant erred by about 25% against measured oxides. That one was 1.6 to 1.8 times too high for five of nine films with much La or Zr, and only 0.4 to 0.6 of the four highest measured constants, those of Nb₂O₅, SrTa₂O₆, LaLuO₃ and a bismuth borate.", "electronic_dielectric_constant": 4.59, "static_dielectric_constant": 21.1, "mean_born_charges_e": {"Hf": 5.07, "O": -2.52, "Ti": 4.81}}, "run_times": ["r²SCAN+rVV10 relaxation, perturbation theory with a field and Allen–Feldman sums in our DFT code, 6 runs (99 atoms): 735 to 896 s each on 16 vCPUs (AMD EPYC)."]}